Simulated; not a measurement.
{"formula": "AgIn2SbO6", "space_group": "R3", "property": "dielectric response", "method": {"name": "r²SCAN perturbation theory, at 0 K", "program": "dft", "known_error": "In our tests against measurements, in r²SCAN, electronic permittivities under 5, in transition metals' compounds, were typically 10% off (4 crystals), and static ones under 20 were 4% off (85, mostly measured at room temperature)."}, "notes": ["In our tests on crystals that have gaps under 1.5 eV and no Pb or Bi, the electronic permittivity was up to 40% off.", "The indices and the reflectance, at normal incidence, hold well below the gap and above the vibrations, and the polarisability is by Clausius and Mossotti's relation. A single permittivity is a mean over directions, and the single index and the reflectance follow from the mean electronic permittivity. The principal indices are listed lowest first, and the birefringence is their spread.", "Tensors have x along a and y in the plane of a and b, and a Born tensor is that of the atom at its site's listed position, with a row for each direction of the field. An element's sites are numbered in the structure's order.", "The listed frequencies are harmonic, at Γ and transverse, with each degenerate set given once. Stability away from Γ wasn't calculated.", "The static permittivity is for a cell that keeps its shape, so it leaves out any part from a piezoelectric strain.", "The values leave out spin–orbit coupling.", "The remaining notes are on the crystal's structure and ground state.", "r²SCAN puts Cu's and Ag's filled d levels too high, so such a compound's gap is typically 0.8 to 1.5 eV too narrow, and can close."], "caution": "Some of these results are doubtful; see the notes after them.", "structure": {"cell": {"a": 5.526, "c": 14.791}, "sites": [["Ag", "3a", 0, 0, 0], ["In", "3a", 0, 0, 0.2295], ["In", "3a", 0, 0, 0.7444], ["Sb", "3a", 0, 0, 0.5409], ["O", "9b", 0.0205, 0.346, 0.1433], ["O", "9b", 0.0845, 0.7122, 0.2973]], "relaxed_in": "r²SCAN", "starting_structure": "a calculated one from the Alexandria database"}, "values": {"static_permittivity": 11.5, "electronic_permittivity": 4.66, "ionic_permittivity": 6.84, "refractive_index": 2.16, "principal_refractive_indices": [2.105, 2.186, 2.186], "birefringence": 0.081, "reflectance_below_the_gap": 0.135, "electronic_polarisability_Å3_per_formula_unit": 17.1, "static_permittivity_tensor": [[10.6, 0, 0], [0, 10.6, 0], [0, 0, 13.3]], "electronic_permittivity_tensor": [[4.78, 0, 0], [0, 4.78, 0], [0, 0, 4.43]], "born_charges_e": [{"site": "Ag", "mean": 1.33, "tensor": [[1.48, 0.05, 0], [-0.05, 1.48, 0], [0, 0, 1.04]]}, {"site": "In1", "mean": 3.37, "tensor": [[3.66, -0.05, 0], [0.05, 3.66, 0], [0, 0, 2.79]]}, {"site": "In2", "mean": 3.59, "tensor": [[3.35, -0.1, 0], [0.1, 3.35, 0], [0, 0, 4.07]]}, {"site": "Sb", "mean": 4.45, "tensor": [[4.6, 0.07, 0], [-0.07, 4.6, 0], [0, 0, 4.17]]}, {"site": "O1", "mean": -2.15, "tensor": [[-2.2, -0.23, -0.59], [-0.21, -2.29, -0.18], [-0.63, -0.32, -1.95]]}, {"site": "O2", "mean": -2.1, "tensor": [[-2.42, 0.23, 0.03], [0.21, -1.8, 0.29], [-0.01, 0.27, -2.07]]}], "infrared_active_frequencies_cm-1": [59, 117, 128, 165, 205, 212, 252, 319, 331, 354, 393, 418, 467, 511, 529, 608, 645, 654], "permittivity_that_each_adds": [0.7, 0.04, 0.03, 0.08, 1.24, 0.64, 0.34, 0.13, 0.62, 0.04, 0.77, 0.45, 1.13, 0.34, 0.09, 0.16, 0.03, 0.0], "other_optical_frequencies_cm-1": [], "highest_polar_longitudinal_frequency_cm-1": 663}, "ground_state": {"method": "r²SCAN", "program": "dft", "energy_above_hull_meV_per_atom": 66, "magnetic_order": "none"}, "notes_on_the_results": {"notes": ["The least direct gap is only 0.55 eV in r²SCAN, whose gaps are usually too narrow, so the electronic permittivity and the figures that grow with it may be too large. In our tests r²SCAN's ε∞ was 7% above measurement in GaAs, but 29% in Cu₂O, whose band edge has d states.", "Of the 6.84 that the ions add to the mean permittivity, 1.24 comes from the vibration at 205 cm⁻¹ (kinetic energy 60% In and 32% O), 1.13 from that at 467 cm⁻¹ (90% O) and 0.77 from that at 393 cm⁻¹ (93% O). The lowest vibration that adds 0.1 or more is at 59 cm⁻¹ (78% Ag), and adds 0.70. The polar vibrations' mean frequency, weighted by what each adds and taken over inverse squares, is 157 cm⁻¹.", "The lowest optical vibration's kinetic energy is 78% Ag, and the highest one's 99% O."]}, "run_times": {"this_property": ["r²SCAN DFPT Γ-point phonons, permittivity and Born charges with their ground state (10 atoms, 7×7×7 k-mesh, further k-points of its own for the field's response): 3.5 min on 16 vCPUs (Intel Xeon)."]}}